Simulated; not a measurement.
{"formula": "La2Cu2O5", "space_group": "Pbam", "property": "vacancy", "of": {"defect": "O vacancy", "site": ["O", "4g", 0.2139, 0.3964, 0], "charge": 0}, "method": {"name": "r²SCAN supercell, relaxed in a fixed cell", "program": "dft", "known_error": "In 25 pure metals the vacancy's energy was 0.3 eV from the measured one on average and up to 1.1 eV off, and O's in twelve oxides 0.8 eV and up to 1.9; no alloy or metallic compound was checked, and of magnetic compounds only two oxides, whose O vacancies were 0.3 and 0.9 eV too high."}, "notes": ["Those differ slightly, which adds to the error of any difference between the runs, and can by itself fail a check.", "It is in an antiferromagnetic supercell of 72 atoms that repeats every 9.5 Å.", "In the compound the chemical potential of O is at most its element's, and wherever it is lower, the vacancy costs less by as much.", "Only the neutral defect was calculated, though in a crystal with a gap a charged one may cost less.", "An element's sites are numbered in the order in which the structure lists them.", "The remaining notes are on the crystal's structure and ground state.", "r²SCAN can choose the wrong magnetic order, or give one to a crystal that really has none."], "caution": "The crystal's structure or ground state is in some doubt; see the notes after the results.", "values": {"formation_energy_with_its_atom_put_in_its_element_eV": 2.88, "the_same_with_no_atom_moved_eV": 3.63, "element_as": "O₂ molecules", "change_of_net_moment_muB": 0.0}, "structure": {"cell": {"a": 5.473, "b": 10.503, "c": 3.883}, "sites": [["La", "4g", 0.193, 0.1382, 0], ["Cu", "4h", 0.2056, 0.3945, 0.5], ["O", "2b", 0, 0, 0.5], ["O", "4g", 0.2139, 0.3964, 0], ["O", "4h", 0.0766, 0.7113, 0.5]], "relaxed_in": "r²SCAN", "starting_structure": "a measured one from the Crystallography Open Database"}, "ground_state": {"method": "r²SCAN", "program": "dft", "energy_above_hull_meV_per_atom": 13, "magnetic_order": "antiferromagnetic"}, "notes_on_the_results": {"notes": ["Of the sites that DFT relaxed, the cheapest is O2.", "Relaxing moves the nearest atoms: 2 Cu by 0.16 Å inwards on average. The only distance that shortens by 0.4 Å or more, to under 3.6 Å, is O–O, from 3.88 to 3.25 Å.", "The crystal's gap in r²SCAN is 0.87 eV, and the vacancy leaves 2.0 electrons in it, about 0.3 eV above the valence band.", "A learned potential (PET-OMat) gave DFT its first guesses. It finds the crystal itself ready to distort, which may be its own error, so it didn't look for other minima, and one may be lower. From the undistorted crystal, DFT reached the same energy. Also relaxed: O3, 0.39 eV higher (its largest move is O's 0.35 Å and its highest filled level lies about 0.8 eV above the valence band); O1, 0.42 eV higher (its largest move is O's 0.29 Å and its highest filled level lies about 0.3 eV above the valence band).", "The remaining notes are on the crystal's structure and ground state.", "Without a U, the gap in r²SCAN of a compound with moments on an open d shell can be several times too narrow."]}, "run_times": {"this_property": ["The learned potential PET-OMat, relaxations of a supercell with a vacancy (71 atoms, 3 defect positions): 41 s on 16 vCPUs (Intel Xeon).", "r²SCAN relaxation in a fixed cell, 6 runs (16 k-points, spin-polarised): from 1.8 min (71 atoms, 5 steps) to 2.9 min (71 atoms, 6 steps) on 16 vCPUs (AMD EPYC), summing to 15 min.", "r²SCAN single point, 8 runs (spin-polarised): from 14 s (36 atoms, 32 k-points) to 4.1 min (72 atoms, 48 k-points) on 16 vCPUs (AMD EPYC), summing to 14 min.", "r²SCAN single point, 2 runs (71 atoms, 16 k-points, spin-polarised): 3.0 to 3.6 min each on 16 vCPUs (AMD EPYC).", "Together these used 9.6 vCPU-hours.", "Its runs, timed or not, include those on the perfect crystal, but not any shared ones behind its element's energy."]}}